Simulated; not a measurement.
{"formula": "RbNaSnF6", "space_group": "P-31c", "property": "orbital make-up of the electronic states", "method": {"name": "r²SCAN, with Löwdin's projections of the states", "program": "our DFT code", "known_error": "In our tests on 61 crystals, our DFT code and VASP agreed within 0.05 eV on a centre and 1 point on a share nine times in ten, but another choice of orbitals often changes a share by 10 to 60% of itself, and typically moves a centre by 0.1 eV, or by 0.3 for an early metal's d and 0.7 for a metal's p."}, "notes": ["Our DFT code projects the states on free atoms' orbitals, made orthogonal by Löwdin's method, and our own script averages over energy, so counts and shares are approximate.", "A shell's centre is the mean energy of the middle 80% of its filled states, over all its element's atoms, and its marks are the means around their 10% and 90% points. Its count includes its share of the bonds, so a formally empty shell has one too.", "What a shell has below the lowest energy that is counted, as in the 2s bands of N, O and F, is left out, so its count can be short.", "Energies are from the valence-band top, and states are counted down to −12 eV, or −17 for Rb 4p and Sn 5s. A shell may have gaps between its marks, so its centre is a mean and needn't be a level. Weight in a distant band can pull a mark far out, and the centre too.", "The shares of the highest filled and the lowest empty state are means over any states that are degenerate with them. Those within 0.3 eV can differ, since a flatter band nearby can outweigh that state.", "These states are calculated without spin–orbit coupling, which would split Rb 4p and Sn 5p.", "The remaining notes are on the crystal's structure and ground state.", "The gap of a halide in r²SCAN is typically 25 to 35% too narrow, by our tests."], "caution": "Some of these results are doubtful; see the notes after them.", "structure": {"cell": {"a": 5.785, "c": 11.666}, "sites": [["Rb", "2b", 0, 0, 0], ["Na", "2c", "1/3", "2/3", 0.25], ["Sn", "2d", "2/3", "1/3", 0.25], ["F", "12i", 0.0415, 0.3954, 0.6544]], "relaxed_in": "r²SCAN", "starting_structure": "a calculated one from the Alexandria database"}, "values": {"filled_shells": {"Rb 4p": {"electrons_per_atom": 6.0, "centre_eV": -5.86, "lower_mark_eV": -5.9, "upper_mark_eV": -5.6}, "Sn 5s": {"electrons_per_atom": 0.5, "centre_eV": -4.57, "lower_mark_eV": -4.8, "upper_mark_eV": -4.5}, "Sn 5p": {"electrons_per_atom": 0.7, "centre_eV": -2.36, "lower_mark_eV": -2.4, "upper_mark_eV": -1.7}, "F 2p": {"electrons_per_atom": 5.7, "centre_eV": -0.83, "lower_mark_eV": -2.7, "upper_mark_eV": -0.1}}, "shares_within_0.3_eV_of_the_valence_band_top_percent": {"F 2p": 99, "the rest": 1}, "shares_within_0.3_eV_of_the_conduction_band_bottom_percent": {"Sn 5s": 27, "F 2p": 16, "the rest": 56}, "shares_of_the_highest_filled_state_percent": {"F 2p": 99, "the rest": 1}, "shares_of_the_lowest_empty_state_percent": {"Sn 5s": 24, "F 2p": 14, "the rest": 62}}, "ground_state": {"method": "r²SCAN", "program": "our DFT code", "energy_above_hull_meV_per_atom": 20, "magnetic_order": "none"}, "notes_on_the_results": {"notes": ["The highest energy at which Rb 4p holds most of the states is −5.81 eV, and the next band begins 1.10 eV above that.", "The rest of the states lies in shells that aren't named, such as most elements' outer s, or in no orbital, as between the atoms. At the conduction-band bottom it is so large that the named shells are a poor description. Most metals' empty p shells aren't projected on, so their neighbours' counts and shares take in part of that weight.", "The remaining notes are on the crystal's structure and ground state.", "Another structure of this formula, a measured one (COD 1534505) in space group Pbcn, lies 19 meV per atom below the crystal."]}, "run_times": {"this_property": ["Our DFT code, r²SCAN single point with density of states (18 atoms, 75 k-points, 605-point k-mesh for the density of states): 20 s on 16 vCPUs (Intel Xeon)."]}}